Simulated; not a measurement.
{"formula": "C12H14N4O4Zn", "space_group": "C2/c", "property": "Bader charges", "method": {"name": "r²SCAN+rVV10, with Bader's analysis of the density", "program": "our DFT code", "known_error": "In our tests on over 100 crystals, our DFT code's and VASP's mean charges of an element differed by 0.01 e in the median, and by about 0.3 e at most, in perchlorates, where our DFT code's match a calculation with all the electrons."}, "notes": ["Sites are numbered by element in the order of the structure's list, and are given only where an element's atoms differ by 0.05 e or more.", "A Bader charge is not an oxidation state: in a salt it's usually smaller, and in an alloy it also counts how the atoms share the space.", "Our own script averages the atoms' charges, and gives any maximum of the density on a bond between two like atoms of a non-metal or metalloid to those atoms.", "The remaining notes are on the crystal's structure and ground state.", "The gap in r²SCAN+rVV10 is typically 20 to 30% too narrow, by our tests."], "values": {"mean_charges_e": {"Zn": 1.39, "C": 0.66, "O": -1.26, "N": -1.33, "H": 0.08}, "charges_of_unlike_sites_e": {"C1": 1.73, "C2": 0.02, "C3": 1.07, "C4": 0.35, "C5": 0.43, "C6": 0.34, "H1": 0.12, "H2": 0.02, "H3": 0.02, "H4": 0.02, "H5": 0.11, "H6": 0.16, "H7": 0.1}, "mean_basin_volumes_Å3": {"Zn": 8.9, "C": 8.9, "O": 16.7, "N": 11.8, "H": 6.7}}, "structure": {"cell": {"a": 10.841, "b": 13.376, "c": 9.413, "beta": 92.85}, "sites": [["Zn", "4e", 0, 0.1047, 0.25], ["C", "8f", 0.0593, 0.0288, 0.5268], ["C", "8f", 0.0628, 0.4879, 0.4715], ["C", "8f", 0.0851, 0.2606, 0.0464], ["C", "8f", 0.131, 0.42, 0.9217], ["C", "8f", 0.1968, 0.2766, 0.241], ["C", "8f", 0.2199, 0.3585, 0.1591], ["O", "8f", 0.0995, 0.0107, 0.651], ["O", "8f", 0.106, 0.0887, 0.4416], ["N", "8f", 0.1126, 0.2158, 0.1691], ["N", "8f", 0.1484, 0.3467, 0.0355], ["H", "8f", 0.0196, 0.2339, 0.9651], ["H", "8f", 0.0531, 0.4365, 0.3811], ["H", "8f", 0.0783, 0.3824, 0.8353], ["H", "8f", 0.1215, 0.4494, 0.5526], ["H", "8f", 0.2208, 0.4403, 0.8833], ["H", "8f", 0.2207, 0.0779, 0.8209], ["H", "8f", 0.2341, 0.2581, 0.3461]], "relaxed_in": "r²SCAN+rVV10", "starting_structure": "a measured one from the Crystallography Open Database"}, "ground_state": {"method": "r²SCAN+rVV10", "program": "our DFT code", "energy_above_hull_meV_per_atom": 168, "magnetic_order": "none"}, "notes_on_the_results": {"notes": ["The basins leave out 5% of the cell, where the density is under 0.001 electrons per bohr³."]}, "run_times": {"this_property": ["Our DFT code, r²SCAN+rVV10 single point with Bader charges (70 atoms, 60 k-points): 45 s on 16 vCPUs (AMD EPYC)."]}}